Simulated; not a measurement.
{"film": "amorphous In–Ga–Zn oxide (In:Ga:Zn = 2:1:2)", "atoms_in_a_cell": {"In": 28, "Ga": 14, "Zn": 28, "O": 91}, "method": "Plane-wave PAW calculations in our DFT code, on periodic amorphous cells of about 72 metal atoms, which a learned potential quenched and r²SCAN relaxed. The other methods are single points there, and the nuclei are at rest. DD-PBE0 has 1/ε∞ of exact exchange, and HISS is a double range-separated hybrid. DD-RSH-CAM has Thomas and Fermi's range here, counting the d shells, which isn't fitted to ε(q) as the published method's is. In the gaps that share is 0.265 and that range 1.28 Å⁻¹, while for ε∞ DD-PBE0's share is 1.11 over r²SCAN's ε∞ of the cell. The structures are from the one k-point (¼, ¼, ¼), and the levels and masses from a 2×2×2 mesh that includes Γ. Permittivities are by perturbation theory, with the field on a shifted 2×2×2 mesh. The middle of the smooth cutoff is at 540 eV, or 510 in the hybrids and 570 in TASK, and the ageing's trials were at 330.", "film's_making": "The film is modelled by 7 cubic, periodic and stoichiometric cells of 161 atoms, with no surface and no hydrogen of their own. A learned potential cooled each from a melt, at 10 K/ps from 1,900 to 700 K, at no pressure. 1 more of this film's cells was dropped for beginning to crystallise. r²SCAN relaxed the cells to zero pressure, though a cube keeps a shear stress of about 1 GPa, and aged them: it put a vacancy (neutral, and +2) or a proton at each O, or a hydride beside each metal atom, relaxed, undid that and relaxed again, and kept any form that was over 0.04 eV lower with no O–O or metal–metal bond. A wider search can still find lower ones. A sputtered or ALD film isn't made so, and its structure may differ.", "definitions": "The gap is from the highest filled level to the lowest empty one. The former is a localised tail state, so it isn't a Tauc gap. An edge's zero is the electrostatic potential within 0.5 Å of the O nuclei, less the free atom's, as a mean. It depends on the PAW datasets, so only changes between films in one method mean anything. Those aren't band offsets, since the zero moves with O's neighbours, as a core level does. The mass is the mean of three at the conduction band's minimum, with no carriers. The ions' part is harmonic and at fixed strain, and one soft mode can raise it greatly, so a film's is its cells' median. A metal atom is bonded to each O within 2.65 Å for In, 2.4 for Ga and 2.5 for Zn. The number of atoms that a state is spread over is the inverse of the sum of their shares' squares. Bragg strength is the mean of the three largest |⟨exp(ik·r)⟩|², and crystal-like atoms are counted by Steinhardt's q₆, each for the more ordered of the cations and the anions. A cell that passed 0.35 or 25% was dropped.", "known_errors": "In one cell of InGaZnO₄, Γ alone gave gaps within 0.05 eV (1.1%) of this mesh's in r²SCAN, TASK, HSE06, PBE0, DD-RSH-CAM and G₀W₀, and finer meshes raised r²SCAN's ε∞ by 0.4%. G₀W₀'s gap there, at Γ, was 21% wider from HSE06 than from r²SCAN. Before any ageing, eight cells of InGaZnO₄ that were three times as large had mean gaps at Γ 11 ± 4% narrower in r²SCAN and 7 ± 2% in HSE06 than eight of this size (with standard errors). So the gap isn't converged in size, probably since a larger cell holds a deeper tail state. In r²SCAN those cells were 1.3 ± 0.8% denser, and their mean bonds 0.1 to 0.2% longer. For ten cells drawn at random across the films, r²SCAN in VASP (at 600 eV, with its own PAW datasets) gave gaps at Γ 1.2 to 2.7% narrower than our DFT code's, and pressures of 0.8 to 1.1 GPa, which our DFT code's stiffnesses turn into 0.8 to 1.2% more volume. With harder datasets, at 750 eV and Γ alone, one of them had −0.6 GPa.", "lab_check": "Against measured films, r²SCAN's densities of InGaZnO₄, In₂O₃ and Ga₂O₃ were 2.3% off and the peaks of six bond lengths 0.9% (root mean squares), within our bars of 5 and 2%. Ten measured gaps, of eight compositions from In:Ga:Zn 1:0:1 to Ga₂O₃, were compared with the nearest of ours. On average HSE06's were 21% too narrow, which misses our bar of 15%, r²SCAN's 56%, TASK's 25% and those of G₀W₀ on r²SCAN 6%, while HISS's were 8% too wide, DD-PBE0's 9% and DD-RSH-CAM's 34%. A measured gap is an extrapolated onset, which leaves out the tail states that set these. HSE06's changes with composition were off by 18% of the measured changes (0.14 eV), within our bar of 50%. With no bar set, for InGaZnO₄ and Ga₂O₃ the root of DD-PBE0's ε∞ was 3 to 5% under the refractive index at 620 to 980 nm, and that ε∞ with the ions' part was 1 and 10% over the static permittivity. The masses and edges weren't checked.", "cell": 5, "structure_in_r²SCAN": {"cube's_side_Å": 12.7584, "positions_Å": ["In 4.196 10.746 9.334", "In 7.021 5.863 7.260", "In 1.718 8.711 11.486", "In 7.059 9.073 8.093", "In 2.904 9.705 5.512", "In 9.804 0.663 11.227", "In 5.360 10.833 3.096", "In 3.170 1.650 2.262", "In 0.876 9.876 7.962", "In 5.781 2.640 0.667", "In 3.834 7.688 8.208", "In 0.007 2.683 10.348", "In 6.803 1.709 10.368", "In 2.974 0.395 11.277", "In 6.351 11.491 6.026", "In 9.027 1.864 2.099", "In 10.376 2.925 5.611", "In 12.306 10.291 4.276", "In 7.302 12.195 12.702", "In 2.760 8.145 2.247", "In 4.292 3.319 5.588", "In 9.157 9.992 10.564", "In 7.324 9.160 1.174", "In 8.367 5.381 0.416", "In 9.882 8.027 2.617", "In 0.589 5.649 0.318", "In 12.488 11.086 10.590", "In 8.120 12.263 8.491", "Ga 0.585 11.849 0.482", "Ga 9.738 6.348 5.308", "Ga 0.152 0.968 5.232", "Ga 4.738 5.026 2.865", "Ga 4.711 3.736 8.579", "Ga 11.364 0.208 2.612", "Ga 6.024 7.970 10.911", "Ga 4.695 0.750 7.937", "Ga 8.697 6.635 9.689", "Ga 2.295 11.228 2.714", "Ga 3.233 0.331 5.046", "Ga 2.408 3.112 12.558", "Ga 2.025 5.180 7.822", "Ga 11.713 0.398 8.108", "Zn 3.175 5.749 10.739", "Zn 0.485 6.903 9.592", "Zn 7.144 6.986 3.284", "Zn 1.792 2.079 7.495", "Zn 10.198 10.592 0.579", "Zn 6.305 4.809 10.822", "Zn 4.551 6.894 0.210", "Zn 9.306 9.141 5.659", "Zn 12.612 8.941 1.434", "Zn 7.309 1.922 6.591", "Zn 0.325 4.397 5.477", "Zn 0.145 3.055 2.642", "Zn 10.441 4.459 2.679", "Zn 12.691 7.590 6.116", "Zn 12.522 6.564 3.240", "Zn 9.824 12.503 5.546", "Zn 10.758 4.923 10.755", "Zn 2.684 6.376 5.044", "Zn 7.503 3.987 4.376", "Zn 4.412 10.092 0.152", "Zn 11.463 4.905 8.052", "Zn 10.977 7.719 11.720", "Zn 10.686 7.994 8.290", "Zn 9.492 2.580 8.879", "Zn 8.709 11.303 3.507", "Zn 11.228 2.941 0.235", "Zn 6.134 1.041 3.672", "Zn 6.086 8.582 5.147", "O 3.078 8.081 4.286", "O 11.548 1.620 11.663", "O 3.157 8.364 0.116", "O 6.278 2.489 5.039", "O 3.663 0.029 9.243", "O 8.638 7.717 4.394", "O 1.987 2.388 10.914", "O 3.078 9.711 7.666", "O 6.663 4.386 12.657", "O 4.402 0.130 3.233", "O 6.569 5.194 3.175", "O 8.351 10.302 12.432", "O 11.301 0.877 6.285", "O 10.617 11.401 11.379", "O 6.281 8.764 3.113", "O 4.678 0.116 6.215", "O 0.487 10.059 12.608", "O 5.664 7.591 6.943", "O 9.036 9.980 2.230", "O 11.209 4.762 6.163", "O 0.968 12.539 11.584", "O 1.592 2.807 1.452", "O 1.445 10.079 9.943", "O 7.768 8.168 10.400", "O 0.677 6.225 4.925", "O 12.703 8.000 8.076", "O 10.282 10.700 4.974", "O 5.608 4.303 7.087", "O 3.685 1.751 0.099", "O 7.486 9.676 6.079", "O 11.730 8.491 3.403", "O 10.813 8.572 0.684", "O 5.092 6.361 11.165", "O 6.469 1.210 8.313", "O 0.266 1.605 8.557", "O 6.032 11.113 8.159", "O 7.372 5.381 9.349", "O 8.679 2.465 10.614", "O 9.053 0.445 0.501", "O 9.564 3.794 1.054", "O 10.477 6.199 9.168", "O 1.855 12.602 1.619", "O 3.934 11.187 11.395", "O 0.153 7.152 11.535", "O 11.687 11.704 1.348", "O 3.659 10.149 2.065", "O 12.297 11.448 8.459", "O 10.516 6.091 3.612", "O 1.858 3.852 6.567", "O 6.096 10.981 1.114", "O 8.387 7.421 7.914", "O 8.107 12.746 6.444", "O 6.943 11.956 3.995", "O 1.023 9.925 2.735", "O 5.798 8.531 12.631", "O 11.348 1.942 1.987", "O 3.060 2.063 4.389", "O 1.645 0.632 6.196", "O 9.305 3.219 3.839", "O 12.333 4.838 2.076", "O 2.491 6.747 6.964", "O 8.205 7.145 1.520", "O 2.486 7.395 9.921", "O 3.897 5.013 4.503", "O 12.491 2.693 4.583", "O 7.878 12.456 10.566", "O 10.066 0.553 8.940", "O 3.510 5.067 8.943", "O 6.109 1.043 12.166", "O 5.185 8.808 9.477", "O 4.464 3.397 2.066", "O 0.920 7.221 1.692", "O 8.955 2.741 7.071", "O 0.527 5.111 8.851", "O 0.724 9.523 5.870", "O 4.130 6.490 1.968", "O 8.283 5.266 5.712", "O 12.542 12.458 3.955", "O 2.463 11.494 4.518", "O 12.219 4.285 11.913", "O 8.747 10.300 8.585", "O 3.810 2.376 7.613", "O 6.991 1.870 2.179", "O 2.474 4.952 12.334", "O 9.708 0.267 3.493", "O 11.068 3.550 9.395", "O 9.464 6.155 11.556", "O 5.353 3.220 10.184", "O 10.806 8.818 10.132", "O 10.653 7.719 6.261", "O 4.916 10.188 5.119"], "greatest_shear_stress_from_being_held_cubic_GPa": 1.0}, "network_in_r²SCAN": {"percent_of_atoms_by_their_number_of_bonds": {"In": {"4": 4, "5": 61, "6": 32, "7": 4}, "Ga": {"4": 79, "5": 21}, "Zn": {"4": 82, "5": 18}, "O": {"3": 42, "4": 58}}, "bonds'_quartiles_Å": {"In–O": [2.101, 2.166, 2.219], "Ga–O": [1.835, 1.857, 1.886], "Zn–O": [1.948, 2.002, 2.046]}, "percent_of_linked_polyhedra_that_share": {"a corner": 80, "an edge": 20, "a face": 0}, "radius_of_a_cell's_widest_void_to_the_nuclei_Å": 2.5, "Bragg_strength": 0.23, "percent_of_crystal-like_atoms": 11, "mean_Bader_charges_e": {"In": 1.94, "Ga": 1.93, "Zn": 1.3, "O": -1.29}}, "edge_states_in_HSE06": {"highest_filled": {"atoms_that_it_is_spread_over": 19, "percent_on": {"In": 2, "Ga": 1, "Zn": 13, "O": 85}}, "lowest_empty": {"atoms_that_it_is_spread_over": 143, "percent_on": {"In": 26, "Ga": 7, "Zn": 17, "O": 50}}}, "warnings_on_these_values": ["permittivities: soft_polar_mode"], "values": {"gap, in eV": {"r²SCAN": 1.16, "TASK": 2.1, "HSE06": 2.26, "HISS": 3.17, "DD-PBE0": 3.1, "DD-RSH-CAM": 3.91, "G₀W₀ on r²SCAN": 2.65}, "valence edge against a reference at the O atoms, in eV": {"r²SCAN": -10.13, "TASK": -10.63, "HSE06": -10.96, "HISS": -11.98, "DD-PBE0": -11.47, "DD-RSH-CAM": -12.32}, "conduction edge against a reference at the O atoms, in eV": {"r²SCAN": -8.97, "TASK": -8.53, "HSE06": -8.69, "HISS": -8.81, "DD-PBE0": -8.37, "DD-RSH-CAM": -8.41}, "electron's effective mass, in m₀": {"r²SCAN": 0.22, "TASK": 0.277, "HSE06": 0.249}, "optical permittivity ε∞": {"r²SCAN": 4.18, "DD-PBE0": 3.74}, "ions' part of the static permittivity": {"r²SCAN": 8.4}, "density, in g/cm³": {"r²SCAN": 5.98}, "mean In–O bond, in Å": {"r²SCAN": 2.171}, "mean Ga–O bond, in Å": {"r²SCAN": 1.879}, "mean Zn–O bond, in Å": {"r²SCAN": 2.006}, "mean number of bonds of In": {"r²SCAN": 5.36}, "mean number of bonds of Ga": {"r²SCAN": 4.21}, "mean number of bonds of Zn": {"r²SCAN": 4.18}, "mean number of bonds of O": {"r²SCAN": 3.58}}, "ageing_in_r²SCAN": {"trials": 354, "of_which_lowered_the_cell": 1, "lower_forms_taken": 1, "each_cell's_fall_in_energy_eV": [0.06], "like_trials_afterwards_at_random_sites": 24, "falls_of_over_0.04_eV_in_those": []}, "note_on_the_runs": "A run of the ageing, or of its test, holds dozens to hundreds of relaxations, of which only the longest gives the steps and atoms below. A figure in a warning there is one run's.", "run_times": ["anneals by molecular dynamics, and relaxations with a learned potential, and not DFT, 7 runs (161 atoms): 127 to 1,100 s each on one shared H100.", "r²SCAN relaxation of the atoms and the volume, in our DFT code, 2 runs (161 atoms): 12 to 13 s each on one H200.", "r²SCAN relaxations that age the cell, in our DFT code, 2 runs (160 atoms): 87 to 1,213 s each on one H200.", "permittivities by perturbation theory, in r²SCAN and then DD-PBE0, in our DFT code (161 atoms): 164 s on one H200.", "single points in r²SCAN, TASK, HSE06, HISS, DD-PBE0, DD-RSH-CAM, with the search for lower states, in our DFT code (161 atoms): 216 s on one H200.", "G₀W₀ on r²SCAN, in our DFT code (161 atoms): 37 s on one H200.", "effective masses by perturbation theory, in r²SCAN, TASK and HSE06, in our DFT code (161 atoms): 27 s on one H200.", "r²SCAN relaxations that test the cell's ageing, in our DFT code (160 atoms): 88 s on one H200."]}